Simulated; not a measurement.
{"series": "SiF(CH3)2* → SiFCH3* + CH3*, on the clean faces of conductors", "what_changes": "the face", "about": "These values are gathered from the members' own records, and the series may have further members that aren't given here. A pair of members is compared in the methods that have both. The methods disagree on it if two put it in opposite orders, each by more than any stated margin, and it's otherwise too close to tell if one is within that margin. Signs are counted likewise. A percentage is null where the mean size is within the margin. Agreement between methods doesn't show that they're right.", "quantities": [{"quantity": "the reaction's energy, in eV", "methods_and_checks": ["Plane-wave PAW DFT. rev-vdW-DF2 made the structures and vibrations, from starts that learned potentials proposed, and r²SCAN+rVV10, optB88-vdW and RPBE are single points on those structures. optB88-vdW is close kin to rev-vdW-DF2, so their agreement shows little, and RPBE has no dispersion, so it binds large fragments too weakly. A star marks what is adsorbed. Each fragment is alone in its cell on a clean face, where a film that grows is crowded and rough. Energies are electronic, with no zero-point energy unless they say so. Against 9 binding energies of H, O and small molecules on Ru, Rh and Ir, derived from measurements, the mean absolute error was 0.33 eV (29% of the mean size) in rev-vdW-DF2, 0.49 (43%) in r²SCAN+rVV10, 0.33 (29%) in optB88-vdW and 0.29 (25%) in RPBE. In rev-vdW-DF2, all of them were too strong. RPBE's error is mostly that of NH₃ and two alkanes, which it binds too weakly or not at all. In rev-vdW-DF2, 7 differences between them of over 0.2 eV (0.61 on average) were 25% off, and 100% had the right sign. So rev-vdW-DF2 missed our pass mark (0.2 eV and 25%, with differences under 50% off and 85% right in sign). Trends between faces are barely tested. No measured case had a halogen, a precursor or a large ligand, or was on Mo or a compound."], "members": [{"member": "Ir(111)", "rev-vdW-DF2": -0.47, "r²SCAN+rVV10": -0.54, "optB88-vdW": -0.38, "RPBE": -0.36}, {"member": "Mo(110)", "rev-vdW-DF2": -0.28, "r²SCAN+rVV10": -0.31, "optB88-vdW": -0.16, "RPBE": -0.12}, {"member": "Pt(111)", "rev-vdW-DF2": -0.55, "r²SCAN+rVV10": -0.66, "optB88-vdW": -0.47, "RPBE": -0.43}, {"member": "Ru(0001)", "rev-vdW-DF2": -0.47, "r²SCAN+rVV10": -0.46, "optB88-vdW": -0.35, "RPBE": -0.35}, {"member": "W(110)", "rev-vdW-DF2": -0.44, "r²SCAN+rVV10": -0.54, "optB88-vdW": -0.32, "RPBE": -0.35}], "agreement": {"margin": 0.05, "all methods but RPBE": {"on_each_member's_sign": {"agree": 5, "disagree": 0}, "on_each_pair's_order": {"agree": 7, "disagree": 0, "too_close_to_tell": 3}}, "all methods": {"on_each_member's_sign": {"agree": 5, "disagree": 0}, "on_each_pair's_order": {"agree": 7, "disagree": 0, "too_close_to_tell": 3}}, "r²SCAN+rVV10 against rev-vdW-DF2": {"on_each_member's_sign": {"agree": 5, "disagree": 0}, "on_each_pair's_order": {"agree": 7, "disagree": 0, "too_close_to_tell": 3}, "mean_difference": -0.06, "mean_absolute_difference_as_percent_of_the_mean_size": 14.5, "mean_absolute_difference_in_changes_between_members_as_percent_of_their_mean_size": 54.4}, "optB88-vdW against rev-vdW-DF2": {"on_each_member's_sign": {"agree": 5, "disagree": 0}, "on_each_pair's_order": {"agree": 7, "disagree": 0, "too_close_to_tell": 3}, "mean_difference": 0.106, "mean_absolute_difference_as_percent_of_the_mean_size": 24.0, "mean_absolute_difference_in_changes_between_members_as_percent_of_their_mean_size": 19.3}, "RPBE against rev-vdW-DF2": {"on_each_member's_sign": {"agree": 5, "disagree": 0}, "on_each_pair's_order": {"agree": 7, "disagree": 0, "too_close_to_tell": 3}, "mean_difference": 0.12, "mean_absolute_difference_as_percent_of_the_mean_size": 27.1, "mean_absolute_difference_in_changes_between_members_as_percent_of_their_mean_size": 26.3}}}, {"quantity": "the barrier, as the rise from the reactants to the highest of them, the top and the products, in eV", "methods_and_checks": ["Plane-wave PAW DFT. rev-vdW-DF2 made the structures and vibrations, from starts that learned potentials proposed, and r²SCAN+rVV10, optB88-vdW and RPBE are single points on those structures. optB88-vdW is close kin to rev-vdW-DF2, so their agreement shows little, and RPBE has no dispersion, so it binds large fragments too weakly. A star marks what is adsorbed. Each fragment is alone in its cell on a clean face, where a film that grows is crowded and rough. Energies are electronic, with no zero-point energy unless they say so. Against 15 barriers of small molecules on Ru, Rh, Ir and NiAl, derived from measurements (three are those of functionals that match molecular beams, one of them RPBE), the mean absolute error was 0.41 eV (46% of the mean size) in rev-vdW-DF2, 0.50 (55%) in r²SCAN+rVV10, 0.35 (39%) in optB88-vdW and 0.16 (18%) in RPBE. On average rev-vdW-DF2 put the 7 from the gas 0.56 eV (77%) too low, the 5 splittings on the surface 0.29 eV (31%) too low and the 3 recombinations 0.28 eV (22%) too high. In rev-vdW-DF2, 29 differences between them of over 0.2 eV (0.87 on average) were 58% off, and 86% had the right sign. So rev-vdW-DF2 missed our pass mark (0.2 eV and 25%, with differences under 50% off and 85% right in sign). RPBE met it. Trends between faces are barely tested. No measured case had a halogen, a precursor or a large ligand, or was on Mo or a silicide."], "members": [{"member": "Ir(111)", "rev-vdW-DF2": 0.28, "r²SCAN+rVV10": 0.2, "optB88-vdW": 0.4, "RPBE": 0.46}, {"member": "Mo(110)", "rev-vdW-DF2": 0.5, "r²SCAN+rVV10": 0.52, "optB88-vdW": 0.56, "RPBE": 0.62}, {"member": "Pt(111)", "rev-vdW-DF2": 0.42, "r²SCAN+rVV10": 0.35, "optB88-vdW": 0.53, "RPBE": 0.6}, {"member": "Ru(0001)", "rev-vdW-DF2": 0.2, "r²SCAN+rVV10": 0.23, "optB88-vdW": 0.24, "RPBE": 0.25}, {"member": "W(110)", "rev-vdW-DF2": 0.52, "r²SCAN+rVV10": 0.51, "optB88-vdW": 0.59, "RPBE": 0.63}], "agreement": {"margin": 0.05, "all methods but RPBE": {"on_each_member's_sign": {"agree": 5, "disagree": 0}, "on_each_pair's_order": {"agree": 7, "disagree": 0, "too_close_to_tell": 3}}, "all methods": {"on_each_member's_sign": {"agree": 5, "disagree": 0}, "on_each_pair's_order": {"agree": 6, "disagree": 0, "too_close_to_tell": 4}}, "r²SCAN+rVV10 against rev-vdW-DF2": {"on_each_member's_sign": {"agree": 5, "disagree": 0}, "on_each_pair's_order": {"agree": 8, "disagree": 0, "too_close_to_tell": 2}, "mean_difference": -0.022, "mean_absolute_difference_as_percent_of_the_mean_size": 10.9, "mean_absolute_difference_in_changes_between_members_as_percent_of_their_mean_size": 36.0}, "optB88-vdW against rev-vdW-DF2": {"on_each_member's_sign": {"agree": 5, "disagree": 0}, "on_each_pair's_order": {"agree": 8, "disagree": 0, "too_close_to_tell": 2}, "mean_difference": 0.08, "mean_absolute_difference_as_percent_of_the_mean_size": 20.8, "mean_absolute_difference_in_changes_between_members_as_percent_of_their_mean_size": 24.4}, "RPBE against rev-vdW-DF2": {"on_each_member's_sign": {"agree": 5, "disagree": 0}, "on_each_pair's_order": {"agree": 7, "disagree": 0, "too_close_to_tell": 3}, "mean_difference": 0.128, "mean_absolute_difference_as_percent_of_the_mean_size": 33.3, "mean_absolute_difference_in_changes_between_members_as_percent_of_their_mean_size": 38.4}}}]}